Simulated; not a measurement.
{"formula": "Ca2TiMoO6", "space_group": "P-1", "property": "dielectric response", "method": {"name": "r²SCAN+U (U = 1.4 eV on Ti and 2.7 eV on Mo) finite displacements for the vibrations and the Born charges, by forces and Berry phases, and HSE06 perturbation theory for the electronic permittivity, at 0 K, in its magnetic order", "program": "dft", "known_error": "In our tests of this method on magnetic insulators in which HSE06 gave a value, most of them with a U, the electronic permittivity was typically 5% from the measured one (12 crystals, whose mean errors reached 10%), and the static one typically 7% (15, many measured at room temperature, whose mean errors reached 21%), but no tested crystal had a moment on a 4d or 5d metal."}, "notes": ["Perturbation theory here doesn't take r²SCAN with spin, so the electronic permittivity is HSE06's, on the same structure.", "The indices and the reflectance, at normal incidence, hold well below the gap and above the vibrations, and the polarisability is by Clausius and Mossotti's relation. A single permittivity is a mean over directions, and the single index and the reflectance follow from the mean electronic permittivity. The principal indices are listed lowest first, and the birefringence is their spread.", "Tensors have x along a and y in the plane of a and b, and a Born tensor is that of the atom at its site's listed position, with a row for each direction of the field. An element's sites are numbered in the structure's order.", "The listed frequencies are harmonic, at Γ and transverse, with each degenerate set given once. Stability away from Γ wasn't calculated.", "The remaining notes are on the crystal's structure and ground state.", "The gap in r²SCAN+U may be too narrow, but a U on Mo or W can also open a gap in a crystal that is really a metal.", "r²SCAN+U can choose the wrong magnetic order, or give one to a crystal that really has none.", "With a U, an order of the d orbitals can distort a crystal far more than it really does."], "caution": "Some of these results are doubtful; see the notes after them.", "structure": {"cell": {"a": 5.421, "b": 5.573, "c": 7.673, "alpha": 89.89, "beta": 89.73, "gamma": 89.98}, "sites": [["Ca", "2i", 0.0143, 0.5529, 0.251], ["Ca", "2i", 0.4884, 0.0449, 0.249], ["Ti", "1a", 0, 0, 0], ["Ti", "1b", 0, 0, 0.5], ["Mo", "1e", 0.5, 0.5, 0], ["Mo", "1h", 0.5, 0.5, 0.5], ["O", "2i", 0.0863, 0.0255, 0.7496], ["O", "2i", 0.1958, 0.285, 0.4516], ["O", "2i", 0.2018, 0.2928, 0.0446], ["O", "2i", 0.2873, 0.8026, 0.0458], ["O", "2i", 0.2937, 0.7947, 0.4545], ["O", "2i", 0.4135, 0.5241, 0.7501]], "relaxed_in": "r²SCAN+U (U = 1.4 eV on Ti and 2.7 eV on Mo)", "starting_structure": "a calculated one from the Open Quantum Materials Database"}, "values": {"static_permittivity": 70.7, "electronic_permittivity": 6.6, "ionic_permittivity": 64.1, "refractive_index": 2.57, "principal_refractive_indices": [2.37, 2.404, 2.9], "birefringence": 0.53, "reflectance_below_the_gap": 0.193, "electronic_polarisability_Å3_per_formula_unit": 18.0, "static_permittivity_tensor": [[36.3, 0.4, 8.1], [0.4, 37.3, -3.0], [8.1, -3.0, 139]], "electronic_permittivity_tensor": [[5.62, -0.02, 0.02], [-0.02, 5.78, 0.05], [0.02, 0.05, 8.41]], "born_charges_e": [{"site": "Ca1", "mean": 2.47, "tensor": [[2.47, -0.13, 0.01], [-0.2, 2.5, -0.04], [-0.02, -0.04, 2.43]]}, {"site": "Ca2", "mean": 2.44, "tensor": [[2.5, 0.15, -0.01], [0.19, 2.4, -0.03], [0.03, 0.08, 2.43]]}, {"site": "Ti1", "mean": 6.66, "tensor": [[6.73, 0.7, 1.0], [-0.71, 6.73, -0.15], [-0.59, -0.29, 6.51]]}, {"site": "Ti2", "mean": 6.67, "tensor": [[6.58, 0.78, -0.92], [-0.54, 6.98, -0.06], [0.67, 0.25, 6.44]]}, {"site": "Mo1", "mean": 5.65, "tensor": [[5.48, 0.47, -0.3], [0.98, 5.01, -0.33], [0.91, 0.49, 6.47]]}, {"site": "Mo2", "mean": 5.58, "tensor": [[4.9, -1.08, 0.36], [-0.51, 5.55, -0.25], [-0.53, 0.99, 6.3]]}, {"site": "O1", "mean": -2.99, "tensor": [[-2.06, -0.02, -0.03], [0.17, -1.85, -0.07], [-0.03, -0.03, -5.06]]}, {"site": "O2", "mean": -2.74, "tensor": [[-3.08, -1.68, 0.23], [-1.42, -3.54, 0.3], [-0.12, 0.1, -1.6]]}, {"site": "O3", "mean": -2.93, "tensor": [[-3.29, -1.78, -0.06], [-1.65, -3.44, -0.06], [-0.11, -0.06, -2.05]]}, {"site": "O4", "mean": -2.73, "tensor": [[-3.37, 1.35, -0.22], [1.64, -3.21, 0.08], [0.04, -0.1, -1.61]]}, {"site": "O5", "mean": -2.94, "tensor": [[-3.29, 1.65, 0], [1.76, -3.48, 0.13], [0.07, 0.09, -2.04]]}, {"site": "O6", "mean": -2.86, "tensor": [[-1.72, 0.02, 0], [-0.1, -1.5, 0.07], [-0.08, -0.76, -5.36]]}], "infrared_active_frequencies_cm-1": [82, 117, 141, 149, 154, 169, 177, 210, 221, 225, 235, 256, 263, 271, 288, 304, 321, 330, 336, 350, 360, 372, 382, 389, 438, 450, 472, 493, 506, 522, 525, 543, 579], "permittivity_that_each_adds": [35.4, 1.89, 2.02, 1.07, 1.44, 0.85, 1.16, 1.03, 2.41, 2.1, 2.83, 1.44, 1.7, 2.13, 0.09, 0.45, 0.27, 0.52, 1.37, 0.15, 0.23, 0.14, 0.89, 0.16, 0.47, 0.09, 0.03, 0.02, 0.11, 0.52, 0.11, 0.35, 0.68], "other_optical_frequencies_cm-1": [154, 173, 182, 190, 200, 205, 227, 232, 253, 285, 309, 334, 351, 357, 419, 436, 451, 463, 541, 576, 594, 719, 746, 761], "highest_polar_longitudinal_frequency_cm-1": 744}, "ground_state": {"method": "r²SCAN+U", "program": "dft", "energy_above_hull_meV_per_atom": 5, "magnetic_order": "antiferromagnetic"}, "notes_on_the_results": {"notes": ["Of the 64.1 that the ions add to the mean permittivity, 35.4 comes from the vibration at 82 cm⁻¹ (kinetic energy 66% Ti, 19% O and 13% Mo). The polar vibrations' mean frequency, weighted by what each adds and taken over inverse squares, is 104 cm⁻¹.", "The lowest optical vibration's kinetic energy is 66% Ti, 19% O and 13% Mo, and the highest one's 100% O.", "Where the gap without exact exchange is narrow or closed, as it is here, HSE06's electronic permittivity can be far off.", "The structure's symmetry forbids piezoelectricity.", "For comparison, the crystal was relaxed again and calculated wholly in PBEsol, with a U of 4.38 eV on Mo. Its volume there is 1.3% smaller. Its gap on the k-mesh is then 1.25 eV. That gives a mean electronic permittivity of 7.10 and no firm static one, with the lowest vibration at 57 cm⁻¹. That relaxation, and any run in PBEsol with phonons or Berry phases, count in this record's times, but not in its values.", "The remaining notes are on the crystal's structure and ground state.", "The crystal's structure is within 0.1 Å of space group P2_1/m.", "The crystal's relaxation began in space group P2_1/m with 20 atoms in the primitive cell, and didn't keep that symmetry."]}, "run_times": {"this_property": ["r²SCAN+U finite-difference Γ-point phonons with their ground state (40 atoms, 48 k-points, spin-polarised): 84 min on 16 vCPUs (Intel Xeon).", "r²SCAN+U single point with Berry-phase polarisation, 61 runs (40 atoms, 5×5×5 k-mesh, spin-polarised): 89 s to 7.2 min each on 16 vCPUs, summing to 3.9 h.", "HSE06 single point (40 atoms, 16 k-points, spin-polarised): 22 min on 16 vCPUs (Intel Xeon).", "HSE06 DFPT permittivity and Born charges with their ground state (40 atoms, 16 k-points, further k-points of its own for the field's response, spin-polarised): 4.6 h on 32 vCPUs (Intel Xeon).", "PBEsol+U single point, 2 runs (40 atoms, 3×3×3 k-mesh, spin-polarised): 8 to 22 s each on 16 vCPUs.", "PBEsol+U search for the lowest filling of the orbitals (40 atoms, 8 k-points, spin-polarised, light settings): 3.5 min on 4 vCPUs (Intel Xeon).", "PBEsol+U relaxation, 2 runs (40 atoms, spin-polarised): 62 s (90 k-points, 2 steps) and 71 s (3×3×3 k-mesh, 8 steps) on 16 vCPUs (Intel Xeon).", "PBEsol+U single point with band energies, 2 runs (40 atoms, 90 k-points, spin-polarised): 29 s (bands at 35 k-points) and 2.0 min (bands at 69 k-points) on 16 vCPUs.", "PBEsol+U DFPT Γ-point phonons, permittivity and Born charges with their ground state (40 atoms, 48 k-points, further k-points of its own for the field's response, spin-polarised): 27 min on 16 vCPUs (Intel Xeon).", "Together these used 245 vCPU-hours."]}}